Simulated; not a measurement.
{"material": "amorphous Ba₀.₆Al₀.₄O₁.₂ on 4H-SiC", "family": "amorphous insulators on GaN and silicon carbide", "design": {"channel": "4H-SiC", "host": "Ba", "guest": "Al", "share": 0.4, "nitrogen": 0}, "what": "one periodic stack of amorphous Ba₀.₆Al₀.₄O₁.₂ and 4H-SiC(0001), with two interfaces", "formula": "Al18Ba27C120H24O66Si120", "method": "Quenched from the melt with the learned potential PET-MAD, and partly relaxed in r²SCAN with the channel's inner planes held. The barriers use this stack's line-up, HSE06 edges for the channel, and dielectric-dependent PBE0 edges for the vibrating glass. The channel is two mirrored halves, whose backs are capped with hydrogen and face each other across a gap.", "check_against_measurements": {"summary": "Barriers for holes were compared with 18 photoemission values from three groups, mostly of simple oxides on GaN. A change of insulator within one group's values was 0.63 eV off, against 1.03 eV for predicting no change, but among the metal oxides alone it was hardly better than predicting no change. Barriers for electrons failed the same check (1.6 eV off, no better than no change), and oxynitrides, the interface's own dipole and the other properties are unchecked.", "properties": {"barrier for holes": {"bar": "missed, with an error in a change of 0.63 eV, where 0.5 was allowed and predicting no change gives 1.03", "least_change_taken_as_resolved": "0.65 eV"}}, "failed": {"barrier for electrons": "an error in a change of 1.63 eV, against a bar of 0.50 and 1.60 for predicting no change"}}, "known_limit": "Against 12 measured cases on GaN and SiC, ten of this method's conduction edges were within about 0.8 eV, as often high as low. MgO's was about 3 eV too low, and that of an oxide of Al and Ti 1.5 eV too high. So a change in the barrier for electrons between insulators was no better than predicting none.", "caveats": ["By our own rule, a cell is partly crystallised if its cations' strongest Bragg peak is over half a perfect crystal's. Glassy ones have 0.15 to 0.4 of it, and some lie between.", "The hybrid's gaps of these glasses can miss those of real films by about 2 eV either way. Silica's is 9.9 eV against a measured 8.9 (Afanas'ev and Stesmans, 2000), and MgO's barriers on GaN are 2.3 eV for holes and 0.1 for electrons, against a measured 1.2 and 2.8 (Supardan and colleagues, 2019)."], "quench_ps": 13.8, "partly_crystallised": false, "strongest_bragg_peak_of_the_cations": 0.184, "barriers_ev": {"electrons": -0.037, "holes": 2.257}, "r2scan_gap_at_one_k_point_ev": 1.704, "largest_force_left_ev_angstrom": 0.127, "structure_from_learned_potential": {"lattice_angstrom": [[9.228, 5.328, 0.0], [-9.228, 5.328, 0.0], [0.0, 0.0, 51.317]], "sites_fractional": [["Si", 0.0063, 0.5016, 0.5353], ["Si", 0.1671, 0.8333, 0.522], ["Si", 0.9964, 0.9979, 0.5344], ["Si", 0.1685, 0.3344, 0.5351], ["Si", 0.339, 0.6767, 0.5348], ["Si", 0.3268, 0.1653, 0.5334], ["Si", 0.5007, 0.5039, 0.5376], ["Si", 0.6676, 0.8405, 0.5357], ["Si", 0.4956, 0.001, 0.5346], ["Si", 0.6635, 0.3306, 0.5357], ["Si", 0.8376, 0.6618, 0.535], ["Si", 0.8347, 0.1708, 0.5358], ["C", 0.1687, 0.6667, 0.5208], ["C", 0.333, 0.0022, 0.52], ["C", 0.1622, 0.1658, 0.5215], ["C", 0.3356, 0.5047, 0.5232], ["C", 0.5023, 0.8382, 0.5217], ["C", 0.4981, 0.3351, 0.5231], ["C", 0.6702, 0.6694, 0.5241], ["C", 0.8335, 0.003, 0.5223], ["C", 0.6652, 0.1663, 0.5226], ["C", 0.8348, 0.4963, 0.5226], ["C", 0.9984, 0.8319, 0.521], ["C", 0.0022, 0.3351, 0.5224], ["Si", 0.1669, 0.6646, 0.4838], ["Si", 0.3352, 0.002, 0.4835], ["Si", 0.1654, 0.1673, 0.4851], ["Si", 0.3345, 0.5008, 0.486], ["Si", 0.5014, 0.8343, 0.4853], ["Si", 0.4999, 0.3347, 0.4859], ["Si", 0.6664, 0.6664, 0.4862], ["Si", 0.8331, 0.0012, 0.4856], ["Si", 0.667, 0.1666, 0.4857], ["Si", 0.8327, 0.4982, 0.4856], ["Si", 0.9978, 0.8331, 0.4838], ["Si", 0.9997, 0.333, 0.4856], ["C", 0.1667, 0.5, 0.4728], ["C", 0.3333, 0.8333, 0.4728], ["C", 0.1667, 1.0, 0.4728], ["C", 0.3333, 0.3333, 0.4728], ["C", 0.5, 0.6667, 0.4728], ["C", 0.5, 0.1667, 0.4728], ["C", 0.6667, 0.5, 0.4728], ["C", 0.8333, 0.8333, 0.4728], ["C", 0.6667, 1.0, 0.4728], ["C", 0.8333, 0.3333, 0.4728], ["C", 0.0, 0.6667, 0.4728], ["C", 0.0, 0.1667, 0.4728], ["Si", 0.1667, 0.5, 0.4359], ["Si", 0.3333, 0.8333, 0.4359], ["Si", 0.1667, 1.0, 0.4359], ["Si", 0.3333, 0.3333, 0.4359], ["Si", 0.5, 0.6667, 0.4359], ["Si", 0.5, 0.1667, 0.4359], ["Si", 0.6667, 0.5, 0.4359], ["Si", 0.8333, 0.8333, 0.4359], ["Si", 0.6667, 1.0, 0.4359], ["Si", 0.8333, 0.3333, 0.4359], ["Si", 0.0, 0.6667, 0.4359], ["Si", 0.0, 0.1667, 0.4359], ["C", 0.1667, 0.6667, 0.4236], ["C", 0.3333, 0.0, 0.4236], ["C", 0.1667, 0.1667, 0.4236], ["C", 0.3333, 0.5, 0.4236], ["C", 0.5, 0.8333, 0.4236], ["C", 0.5, 0.3333, 0.4236], ["C", 0.6667, 0.6667, 0.4236], ["C", 0.8333, 0.0, 0.4236], ["C", 0.6667, 0.1667, 0.4236], ["C", 0.8333, 0.5, 0.4236], ["C", 0.0, 0.8333, 0.4236], ["C", 0.0, 0.3333, 0.4236], ["Si", 0.1667, 0.6667, 0.3868], ["Si", 0.3333, 0.0, 0.3868], ["Si", 0.1667, 0.1667, 0.3868], ["Si", 0.3333, 0.5, 0.3868], ["Si", 0.5, 0.8333, 0.3868], ["Si", 0.5, 0.3333, 0.3868], ["Si", 0.6667, 0.6667, 0.3868], ["Si", 0.8333, 0.0, 0.3868], ["Si", 0.6667, 0.1667, 0.3868], ["Si", 0.8333, 0.5, 0.3868], ["Si", 0.0, 0.8333, 0.3868], ["Si", 0.0, 0.3333, 0.3868], ["C", 1.0, 0.5, 0.3747], ["C", 0.1667, 0.8333, 0.3747], ["C", 0.0, 0.0, 0.3747], ["C", 0.1667, 0.3333, 0.3747], ["C", 0.3333, 0.6667, 0.3747], ["C", 0.3333, 0.1667, 0.3747], ["C", 0.5, 0.5, 0.3747], ["C", 0.6667, 0.8333, 0.3747], ["C", 0.5, 1.0, 0.3747], ["C", 0.6667, 0.3333, 0.3747], ["C", 0.8333, 0.6667, 0.3747], ["C", 0.8333, 0.1667, 0.3747], ["Si", 1.0, 0.5, 0.3378], ["Si", 0.1667, 0.8333, 0.3378], ["Si", 0.0, 0.0, 0.3378], ["Si", 0.1667, 0.3333, 0.3378], ["Si", 0.3333, 0.6667, 0.3378], ["Si", 0.3333, 0.1667, 0.3378], ["Si", 0.5, 0.5, 0.3378], ["Si", 0.6667, 0.8333, 0.3378], ["Si", 0.5, 1.0, 0.3378], ["Si", 0.6667, 0.3333, 0.3378], ["Si", 0.8333, 0.6667, 0.3378], ["Si", 0.8333, 0.1667, 0.3378], ["C", 0.1667, 0.6667, 0.3255], ["C", 0.3333, 0.0, 0.3255], ["C", 0.1667, 0.1667, 0.3255], ["C", 0.3333, 0.5, 0.3255], ["C", 0.5, 0.8333, 0.3255], ["C", 0.5, 0.3333, 0.3255], ["C", 0.6667, 0.6667, 0.3255], ["C", 0.8333, 0.0, 0.3255], ["C", 0.6667, 0.1667, 0.3255], ["C", 0.8333, 0.5, 0.3255], ["C", 0.0, 0.8333, 0.3255], ["C", 0.0, 0.3333, 0.3255], ["H", 0.1667, 0.6667, 0.3046], ["H", 0.3333, 0.0, 0.3046], ["H", 0.1667, 0.1667, 0.3046], ["H", 0.3333, 0.5, 0.3046], ["H", 0.5, 0.8333, 0.3046], ["H", 0.5, 0.3333, 0.3046], ["H", 0.6667, 0.6667, 0.3046], ["H", 0.8333, 0.0, 0.3046], ["H", 0.6667, 0.1667, 0.3046], ["H", 0.8333, 0.5, 0.3046], ["H", 0.0, 0.8333, 0.3046], ["H", 0.0, 0.3333, 0.3046], ["Si", 0.0032, 0.5068, 0.9969], ["Si", 0.165, 0.8396, 0.9988], ["Si", 0.9953, 0.0025, 0.0014], ["Si", 0.1656, 0.3365, 0.0068], ["Si", 0.3333, 0.6724, 0.0002], ["Si", 0.3366, 0.1712, 0.9994], ["Si", 0.5003, 0.502, 0.9995], ["Si", 0.666, 0.8381, 0.9995], ["Si", 0.4999, 0.003, 0.0], ["Si", 0.6662, 0.3371, 0.0003], ["Si", 0.8357, 0.6725, 0.9989], ["Si", 0.8322, 0.1699, 0.9984], ["C", 0.1664, 0.6719, 0.0112], ["C", 0.3325, 0.0036, 0.0118], ["C", 0.1676, 0.1694, 0.0121], ["C", 0.3336, 0.504, 0.0121], ["C", 0.4998, 0.8359, 0.0129], ["C", 0.4993, 0.3365, 0.013], ["C", 0.6668, 0.6699, 0.0112], ["C", 0.8308, 0.0039, 0.0126], ["C", 0.6669, 0.1701, 0.012], ["C", 0.8359, 0.5044, 0.0111], ["C", 0.9997, 0.8371, 0.0128], ["C", 0.9994, 0.338, 0.0117], ["Si", 0.1662, 0.6681, 0.0484], ["Si", 0.3334, 0.0004, 0.0487], ["Si", 0.1671, 0.1665, 0.0497], ["Si", 0.3341, 0.5013, 0.0497], ["Si", 0.5002, 0.8342, 0.0491], ["Si", 0.5004, 0.3337, 0.0492], ["Si", 0.6673, 0.6673, 0.0485], ["Si", 0.8319, 0.0001, 0.049], ["Si", 0.6665, 0.1668, 0.0487], ["Si", 0.8342, 0.5013, 0.0483], ["Si", 0.9996, 0.8331, 0.0491], ["Si", 0.999, 0.3343, 0.0493], ["C", 0.1667, 0.5, 0.0612], ["C", 0.3333, 0.8333, 0.0612], ["C", 0.1667, 1.0, 0.0612], ["C", 0.3333, 0.3333, 0.0612], ["C", 0.5, 0.6667, 0.0612], ["C", 0.5, 0.1667, 0.0612], ["C", 0.6667, 0.5, 0.0612], ["C", 0.8333, 0.8333, 0.0612], ["C", 0.6667, 1.0, 0.0612], ["C", 0.8333, 0.3333, 0.0612], ["C", 0.0, 0.6667, 0.0612], ["C", 0.0, 0.1667, 0.0612], ["Si", 0.1667, 0.5, 0.0981], ["Si", 0.3333, 0.8333, 0.0981], ["Si", 0.1667, 1.0, 0.0981], ["Si", 0.3333, 0.3333, 0.0981], ["Si", 0.5, 0.6667, 0.0981], ["Si", 0.5, 0.1667, 0.0981], ["Si", 0.6667, 0.5, 0.0981], ["Si", 0.8333, 0.8333, 0.0981], ["Si", 0.6667, 1.0, 0.0981], ["Si", 0.8333, 0.3333, 0.0981], ["Si", 0.0, 0.6667, 0.0981], ["Si", 0.0, 0.1667, 0.0981], ["C", 0.1667, 0.6667, 0.1104], ["C", 0.3333, 0.0, 0.1104], ["C", 0.1667, 0.1667, 0.1104], ["C", 0.3333, 0.5, 0.1104], ["C", 0.5, 0.8333, 0.1104], ["C", 0.5, 0.3333, 0.1104], ["C", 0.6667, 0.6667, 0.1104], ["C", 0.8333, 0.0, 0.1104], ["C", 0.6667, 0.1667, 0.1104], ["C", 0.8333, 0.5, 0.1104], ["C", 0.0, 0.8333, 0.1104], ["C", 0.0, 0.3333, 0.1104], ["Si", 0.1667, 0.6667, 0.1472], ["Si", 0.3333, 0.0, 0.1472], ["Si", 0.1667, 0.1667, 0.1472], ["Si", 0.3333, 0.5, 0.1472], ["Si", 0.5, 0.8333, 0.1472], ["Si", 0.5, 0.3333, 0.1472], ["Si", 0.6667, 0.6667, 0.1472], ["Si", 0.8333, 0.0, 0.1472], ["Si", 0.6667, 0.1667, 0.1472], ["Si", 0.8333, 0.5, 0.1472], ["Si", 0.0, 0.8333, 0.1472], ["Si", 0.0, 0.3333, 0.1472], ["C", 1.0, 0.5, 0.1594], ["C", 0.1667, 0.8333, 0.1594], ["C", 0.0, 0.0, 0.1594], ["C", 0.1667, 0.3333, 0.1594], ["C", 0.3333, 0.6667, 0.1594], ["C", 0.3333, 0.1667, 0.1594], ["C", 0.5, 0.5, 0.1594], ["C", 0.6667, 0.8333, 0.1594], ["C", 0.5, 1.0, 0.1594], ["C", 0.6667, 0.3333, 0.1594], ["C", 0.8333, 0.6667, 0.1594], ["C", 0.8333, 0.1667, 0.1594], ["Si", 1.0, 0.5, 0.1963], ["Si", 0.1667, 0.8333, 0.1963], ["Si", 0.0, 0.0, 0.1963], ["Si", 0.1667, 0.3333, 0.1963], ["Si", 0.3333, 0.6667, 0.1963], ["Si", 0.3333, 0.1667, 0.1963], ["Si", 0.5, 0.5, 0.1963], ["Si", 0.6667, 0.8333, 0.1963], ["Si", 0.5, 1.0, 0.1963], ["Si", 0.6667, 0.3333, 0.1963], ["Si", 0.8333, 0.6667, 0.1963], ["Si", 0.8333, 0.1667, 0.1963], ["C", 0.1667, 0.6667, 0.2086], ["C", 0.3333, 0.0, 0.2086], ["C", 0.1667, 0.1667, 0.2086], ["C", 0.3333, 0.5, 0.2086], ["C", 0.5, 0.8333, 0.2086], ["C", 0.5, 0.3333, 0.2086], ["C", 0.6667, 0.6667, 0.2086], ["C", 0.8333, 0.0, 0.2086], ["C", 0.6667, 0.1667, 0.2086], ["C", 0.8333, 0.5, 0.2086], ["C", 0.0, 0.8333, 0.2086], ["C", 0.0, 0.3333, 0.2086], ["H", 0.1667, 0.6667, 0.2294], ["H", 0.3333, 0.0, 0.2294], ["H", 0.1667, 0.1667, 0.2294], ["H", 0.3333, 0.5, 0.2294], ["H", 0.5, 0.8333, 0.2294], ["H", 0.5, 0.3333, 0.2294], ["H", 0.6667, 0.6667, 0.2294], ["H", 0.8333, 0.0, 0.2294], ["H", 0.6667, 0.1667, 0.2294], ["H", 0.8333, 0.5, 0.2294], ["H", 0.0, 0.8333, 0.2294], ["H", 0.0, 0.3333, 0.2294], ["Ba", 0.9849, 0.7978, 0.8001], ["Al", 0.1164, 0.1417, 0.8148], ["O", 0.6585, 0.3263, 0.5674], ["O", 0.6895, 0.7247, 0.8229], ["O", 0.6551, 0.8452, 0.9676], ["O", 0.5879, 0.5681, 0.7398], ["O", 0.3365, 0.1272, 0.8832], ["O", 0.665, 0.855, 0.5673], ["Ba", 0.1174, 0.0959, 0.7478], ["Ba", 0.9652, 0.6375, 0.6712], ["O", 0.463, 0.4804, 0.7989], ["Al", 0.3563, 0.0548, 0.8061], ["O", 0.8807, 0.4342, 0.8817], ["Ba", 0.6325, 0.0317, 0.5977], ["O", 0.8492, 0.3507, 0.78], ["O", 0.1217, 0.6061, 0.8555], ["Al", 0.9987, 0.8586, 0.9536], ["O", 0.1017, 0.3596, 0.8866], ["O", 0.156, 0.698, 0.7114], ["Ba", 0.3529, 0.8278, 0.7616], ["O", 0.4889, 0.487, 0.9681], ["Ba", 0.8413, 0.0378, 0.9315], ["Ba", 0.5914, 0.2442, 0.8664], ["Ba", 0.6081, 0.3551, 0.7753], ["O", 0.9935, 0.9171, 0.9227], ["O", 0.2741, 0.5598, 0.6601], ["O", 0.493, 0.987, 0.9685], ["Al", 0.7244, 0.5992, 0.839], ["O", 0.0391, 0.5205, 0.5663], ["O", 0.8219, 0.3326, 0.6811], ["Al", 0.9863, 0.6233, 0.8748], ["O", 0.8533, 0.6933, 0.967], ["O", 0.1241, 0.8526, 0.7569], ["O", 0.9924, 0.0011, 0.9701], ["O", 0.4945, 0.7696, 0.7231], ["O", 0.7863, 0.833, 0.7313], ["O", 0.0522, 0.0484, 0.6614], ["O", 0.3467, 0.1835, 0.9676], ["Ba", 0.0672, 0.9566, 0.8746], ["Ba", 0.7869, 0.9046, 0.682], ["Al", 0.0117, 0.4053, 0.8637], ["O", 0.8657, 0.6619, 0.5662], ["O", 0.2709, 0.8841, 0.8228], ["Ba", 0.4491, 0.2785, 0.5985], ["O", 0.2103, 0.0765, 0.7961], ["Al", 0.0623, 0.7721, 0.7272], ["O", 0.028, 0.1755, 0.7887], ["O", 0.3472, 0.6781, 0.9686], ["O", 0.6654, 0.0318, 0.6593], ["O", 0.9197, 0.3304, 0.8338], ["Al", 0.1728, 0.0355, 0.6852], ["Ba", 0.3433, 0.3618, 0.8879], ["O", 0.8386, 0.1777, 0.5675], ["Ba", 0.0191, 0.1458, 0.5982], ["Al", 0.755, 0.2191, 0.6523], ["O", 0.9727, 0.7826, 0.6284], ["Al", 0.7491, 0.655, 0.7208], ["O", 0.5812, 0.7814, 0.7771], ["Ba", 0.5646, 0.332, 0.6782], ["O", 0.1742, 0.3315, 0.5668], ["O", 0.5292, 0.3455, 0.9215], ["Ba", 0.3775, 0.815, 0.6791], ["O", 0.2423, 0.2954, 0.8327], ["O", 0.4652, 0.9998, 0.5654], ["Al", 0.2271, 0.7014, 0.8266], ["O", 0.7838, 0.5095, 0.8164], ["Ba", 0.7349, 0.7214, 0.5953], ["O", 0.9856, 0.9676, 0.5655], ["Ba", 0.3662, 0.4927, 0.7089], ["O", 0.338, 0.7027, 0.5657], ["O", 0.2988, 0.2043, 0.6974], ["O", 0.8407, 0.179, 0.9676], ["Ba", 0.1628, 0.8722, 0.5807], ["O", 0.5031, 0.5107, 0.5698], ["Al", 0.4254, 0.364, 0.8259], ["O", 0.0119, 0.5093, 0.9658], ["O", 0.5522, 0.4623, 0.8517], ["O", 0.3734, 0.6776, 0.8167], ["O", 0.0743, 0.7141, 0.903], ["O", 0.2221, 0.9361, 0.6636], ["Ba", 0.8218, 0.4918, 0.9312], ["O", 0.4682, 0.2244, 0.822], ["Al", 0.5289, 0.6693, 0.8054], ["Ba", 0.8548, 0.4421, 0.5988], ["O", 0.8797, 0.6838, 0.8594], ["O", 0.8837, 0.6167, 0.7288], ["O", 0.7112, 0.6211, 0.6872], ["Ba", 0.9364, 0.4009, 0.7322], ["O", 0.6391, 0.2713, 0.636], ["Ba", 0.7851, 0.0586, 0.808], ["O", 0.3033, 0.1361, 0.564], ["O", 0.9754, 0.0056, 0.8319], ["O", 0.1466, 0.3653, 0.7344], ["O", 0.1514, 0.8516, 0.967], ["O", 0.4603, 0.8357, 0.9222], ["Ba", 0.3353, 0.003, 0.9262], ["O", 0.6502, 0.3408, 0.9689], ["O", 0.4705, 0.0687, 0.7804], ["O", 0.9076, 0.2724, 0.6312], ["O", 0.0528, 0.9035, 0.707], ["Al", 0.6098, 0.7498, 0.745], ["Ba", 0.2614, 0.534, 0.5973], ["Al", 0.9071, 0.446, 0.8095], ["O", 0.2077, 0.0669, 0.6144], ["Al", 0.498, 0.3411, 0.9542], ["O", 0.0842, 0.6001, 0.8036], ["Ba", 0.1991, 0.591, 0.9235], ["Al", 0.4953, 0.8347, 0.9546], ["Ba", 0.0806, 0.3188, 0.6689], ["Ba", 0.192, 0.4369, 0.7854], ["Al", 0.1101, 0.9529, 0.6392]]}, "structure_after_r2scan": {"lattice_angstrom": [[9.228, 5.328, 0.0], [-9.228, 5.328, 0.0], [0.0, 0.0, 51.317]], "sites_fractional": [["Si", 0.0039, 0.5013, 0.5345], ["Si", 0.1671, 0.8327, 0.5221], ["Si", 0.9955, 0.9941, 0.534], ["Si", 0.1657, 0.3339, 0.535], ["Si", 0.3373, 0.6761, 0.535], ["Si", 0.3232, 0.162, 0.5341], ["Si", 0.5005, 0.4983, 0.5371], ["Si", 0.6668, 0.8325, 0.5354], ["Si", 0.4985, 0.0028, 0.5349], ["Si", 0.6672, 0.3323, 0.5353], ["Si", 0.8384, 0.6612, 0.5337], ["Si", 0.8335, 0.166, 0.5359], ["C", 0.1686, 0.6664, 0.5205], ["C", 0.3337, 0.0015, 0.5206], ["C", 0.1611, 0.1653, 0.5217], ["C", 0.3353, 0.5037, 0.5237], ["C", 0.5027, 0.8373, 0.5223], ["C", 0.497, 0.3307, 0.5234], ["C", 0.6687, 0.6647, 0.5234], ["C", 0.8319, 0.9989, 0.5224], ["C", 0.6668, 0.1663, 0.5227], ["C", 0.8343, 0.4959, 0.5216], ["C", 0.999, 0.8313, 0.5201], ["C", 0.9997, 0.333, 0.5225], ["Si", 0.1669, 0.6647, 0.4836], ["Si", 0.3352, 0.0019, 0.4837], ["Si", 0.1652, 0.1672, 0.4852], ["Si", 0.3346, 0.5009, 0.4861], ["Si", 0.5015, 0.8343, 0.4855], ["Si", 0.4994, 0.3335, 0.486], ["Si", 0.6662, 0.6654, 0.486], ["Si", 0.8329, 0.0006, 0.4856], ["Si", 0.6674, 0.1664, 0.4857], ["Si", 0.8325, 0.4979, 0.4852], ["Si", 0.9982, 0.833, 0.4834], ["Si", 0.999, 0.3324, 0.4856], ["C", 0.1667, 0.5, 0.4728], ["C", 0.3333, 0.8333, 0.4728], ["C", 0.1667, 1.0, 0.4728], ["C", 0.3333, 0.3333, 0.4728], ["C", 0.5, 0.6667, 0.4728], ["C", 0.5, 0.1667, 0.4728], ["C", 0.6667, 0.5, 0.4728], ["C", 0.8333, 0.8333, 0.4728], ["C", 0.6667, 1.0, 0.4728], ["C", 0.8333, 0.3333, 0.4728], ["C", 0.0, 0.6667, 0.4728], ["C", 0.0, 0.1667, 0.4728], ["Si", 0.1667, 0.5, 0.4359], ["Si", 0.3333, 0.8333, 0.4359], ["Si", 0.1667, 1.0, 0.4359], ["Si", 0.3333, 0.3333, 0.4359], ["Si", 0.5, 0.6667, 0.4359], ["Si", 0.5, 0.1667, 0.4359], ["Si", 0.6667, 0.5, 0.4359], ["Si", 0.8333, 0.8333, 0.4359], ["Si", 0.6667, 1.0, 0.4359], ["Si", 0.8333, 0.3333, 0.4359], ["Si", 0.0, 0.6667, 0.4359], ["Si", 0.0, 0.1667, 0.4359], ["C", 0.1667, 0.6667, 0.4236], ["C", 0.3333, 0.0, 0.4236], ["C", 0.1667, 0.1667, 0.4236], ["C", 0.3333, 0.5, 0.4236], ["C", 0.5, 0.8333, 0.4236], ["C", 0.5, 0.3333, 0.4236], ["C", 0.6667, 0.6667, 0.4236], ["C", 0.8333, 0.0, 0.4236], ["C", 0.6667, 0.1667, 0.4236], ["C", 0.8333, 0.5, 0.4236], ["C", 0.0, 0.8333, 0.4236], ["C", 0.0, 0.3333, 0.4236], ["Si", 0.1667, 0.6667, 0.3868], ["Si", 0.3333, 0.0, 0.3868], ["Si", 0.1667, 0.1667, 0.3868], ["Si", 0.3333, 0.5, 0.3868], ["Si", 0.5, 0.8333, 0.3868], ["Si", 0.5, 0.3333, 0.3868], ["Si", 0.6667, 0.6667, 0.3868], ["Si", 0.8333, 0.0, 0.3868], ["Si", 0.6667, 0.1667, 0.3868], ["Si", 0.8333, 0.5, 0.3868], ["Si", 0.0, 0.8333, 0.3868], ["Si", 0.0, 0.3333, 0.3868], ["C", 1.0, 0.5, 0.3747], ["C", 0.1667, 0.8333, 0.3747], ["C", 0.0, 0.0, 0.3747], ["C", 0.1667, 0.3333, 0.3747], ["C", 0.3333, 0.6667, 0.3747], ["C", 0.3333, 0.1667, 0.3747], ["C", 0.5, 0.5, 0.3747], ["C", 0.6667, 0.8333, 0.3747], ["C", 0.5, 1.0, 0.3747], ["C", 0.6667, 0.3333, 0.3747], ["C", 0.8333, 0.6667, 0.3747], ["C", 0.8333, 0.1667, 0.3747], ["Si", 1.0, 0.5, 0.3378], ["Si", 0.1667, 0.8333, 0.3378], ["Si", 0.0, 0.0, 0.3378], ["Si", 0.1667, 0.3333, 0.3378], ["Si", 0.3333, 0.6667, 0.3378], ["Si", 0.3333, 0.1667, 0.3378], ["Si", 0.5, 0.5, 0.3378], ["Si", 0.6667, 0.8333, 0.3378], ["Si", 0.5, 1.0, 0.3378], ["Si", 0.6667, 0.3333, 0.3378], ["Si", 0.8333, 0.6667, 0.3378], ["Si", 0.8333, 0.1667, 0.3378], ["C", 0.1667, 0.6667, 0.3255], ["C", 0.3333, 0.0, 0.3255], ["C", 0.1667, 0.1667, 0.3255], ["C", 0.3333, 0.5, 0.3255], ["C", 0.5, 0.8333, 0.3255], ["C", 0.5, 0.3333, 0.3255], ["C", 0.6667, 0.6667, 0.3255], ["C", 0.8333, 0.0, 0.3255], ["C", 0.6667, 0.1667, 0.3255], ["C", 0.8333, 0.5, 0.3255], ["C", 0.0, 0.8333, 0.3255], ["C", 0.0, 0.3333, 0.3255], ["H", 0.1667, 0.6667, 0.3046], ["H", 0.3333, 0.0, 0.3046], ["H", 0.1667, 0.1667, 0.3046], ["H", 0.3333, 0.5, 0.3046], ["H", 0.5, 0.8333, 0.3046], ["H", 0.5, 0.3333, 0.3046], ["H", 0.6667, 0.6667, 0.3046], ["H", 0.8333, 0.0, 0.3046], ["H", 0.6667, 0.1667, 0.3046], ["H", 0.8333, 0.5, 0.3046], ["H", 0.0, 0.8333, 0.3046], ["H", 0.0, 0.3333, 0.3046], ["Si", 0.0037, 0.5046, 0.9971], ["Si", 0.1653, 0.8369, 0.9994], ["Si", 0.9963, 0.0019, 0.0013], ["Si", 0.1656, 0.3354, 0.0069], ["Si", 0.3346, 0.6721, 0.0004], ["Si", 0.3359, 0.1695, 0.9999], ["Si", 0.4999, 0.5002, 0.9993], ["Si", 0.6674, 0.8373, 0.9992], ["Si", 0.5005, 0.002, 0.0001], ["Si", 0.6663, 0.3354, 0.0003], ["Si", 0.8345, 0.6697, 0.9993], ["Si", 0.8333, 0.1689, 0.9982], ["C", 0.167, 0.6702, 0.0114], ["C", 0.3329, 0.0021, 0.0118], ["C", 0.1675, 0.1684, 0.0122], ["C", 0.3341, 0.5032, 0.012], ["C", 0.5013, 0.8357, 0.0128], ["C", 0.4995, 0.3354, 0.0129], ["C", 0.6662, 0.6684, 0.0111], ["C", 0.8319, 0.0029, 0.0123], ["C", 0.6675, 0.1691, 0.0118], ["C", 0.8358, 0.5026, 0.0111], ["C", 0.9996, 0.8357, 0.0128], ["C", 0.9993, 0.3366, 0.0118], ["Si", 0.1663, 0.6677, 0.0484], ["Si", 0.3335, 0.0002, 0.0487], ["Si", 0.1669, 0.1663, 0.0498], ["Si", 0.334, 0.501, 0.0496], ["Si", 0.5004, 0.8342, 0.0491], ["Si", 0.5004, 0.3336, 0.0491], ["Si", 0.6669, 0.6668, 0.0484], ["Si", 0.8319, 0.9998, 0.0488], ["Si", 0.6666, 0.1665, 0.0486], ["Si", 0.8342, 0.5009, 0.0483], ["Si", 0.9994, 0.8329, 0.0491], ["Si", 0.999, 0.3339, 0.0493], ["C", 0.1667, 0.5, 0.0612], ["C", 0.3333, 0.8333, 0.0612], ["C", 0.1667, 1.0, 0.0612], ["C", 0.3333, 0.3333, 0.0612], ["C", 0.5, 0.6667, 0.0612], ["C", 0.5, 0.1667, 0.0612], ["C", 0.6667, 0.5, 0.0612], ["C", 0.8333, 0.8333, 0.0612], ["C", 0.6667, 1.0, 0.0612], ["C", 0.8333, 0.3333, 0.0612], ["C", 0.0, 0.6667, 0.0612], ["C", 0.0, 0.1667, 0.0612], ["Si", 0.1667, 0.5, 0.0981], ["Si", 0.3333, 0.8333, 0.0981], ["Si", 0.1667, 1.0, 0.0981], ["Si", 0.3333, 0.3333, 0.0981], ["Si", 0.5, 0.6667, 0.0981], ["Si", 0.5, 0.1667, 0.0981], ["Si", 0.6667, 0.5, 0.0981], ["Si", 0.8333, 0.8333, 0.0981], ["Si", 0.6667, 1.0, 0.0981], ["Si", 0.8333, 0.3333, 0.0981], ["Si", 0.0, 0.6667, 0.0981], ["Si", 0.0, 0.1667, 0.0981], ["C", 0.1667, 0.6667, 0.1104], ["C", 0.3333, 0.0, 0.1104], ["C", 0.1667, 0.1667, 0.1104], ["C", 0.3333, 0.5, 0.1104], ["C", 0.5, 0.8333, 0.1104], ["C", 0.5, 0.3333, 0.1104], ["C", 0.6667, 0.6667, 0.1104], ["C", 0.8333, 0.0, 0.1104], ["C", 0.6667, 0.1667, 0.1104], ["C", 0.8333, 0.5, 0.1104], ["C", 0.0, 0.8333, 0.1104], ["C", 0.0, 0.3333, 0.1104], ["Si", 0.1667, 0.6667, 0.1472], ["Si", 0.3333, 0.0, 0.1472], ["Si", 0.1667, 0.1667, 0.1472], ["Si", 0.3333, 0.5, 0.1472], ["Si", 0.5, 0.8333, 0.1472], ["Si", 0.5, 0.3333, 0.1472], ["Si", 0.6667, 0.6667, 0.1472], ["Si", 0.8333, 0.0, 0.1472], ["Si", 0.6667, 0.1667, 0.1472], ["Si", 0.8333, 0.5, 0.1472], ["Si", 0.0, 0.8333, 0.1472], ["Si", 0.0, 0.3333, 0.1472], ["C", 1.0, 0.5, 0.1594], ["C", 0.1667, 0.8333, 0.1594], ["C", 0.0, 0.0, 0.1594], ["C", 0.1667, 0.3333, 0.1594], ["C", 0.3333, 0.6667, 0.1594], ["C", 0.3333, 0.1667, 0.1594], ["C", 0.5, 0.5, 0.1594], ["C", 0.6667, 0.8333, 0.1594], ["C", 0.5, 1.0, 0.1594], ["C", 0.6667, 0.3333, 0.1594], ["C", 0.8333, 0.6667, 0.1594], ["C", 0.8333, 0.1667, 0.1594], ["Si", 1.0, 0.5, 0.1963], ["Si", 0.1667, 0.8333, 0.1963], ["Si", 0.0, 0.0, 0.1963], ["Si", 0.1667, 0.3333, 0.1963], ["Si", 0.3333, 0.6667, 0.1963], ["Si", 0.3333, 0.1667, 0.1963], ["Si", 0.5, 0.5, 0.1963], ["Si", 0.6667, 0.8333, 0.1963], ["Si", 0.5, 1.0, 0.1963], ["Si", 0.6667, 0.3333, 0.1963], ["Si", 0.8333, 0.6667, 0.1963], ["Si", 0.8333, 0.1667, 0.1963], ["C", 0.1667, 0.6667, 0.2086], ["C", 0.3333, 0.0, 0.2086], ["C", 0.1667, 0.1667, 0.2086], ["C", 0.3333, 0.5, 0.2086], ["C", 0.5, 0.8333, 0.2086], ["C", 0.5, 0.3333, 0.2086], ["C", 0.6667, 0.6667, 0.2086], ["C", 0.8333, 0.0, 0.2086], ["C", 0.6667, 0.1667, 0.2086], ["C", 0.8333, 0.5, 0.2086], ["C", 0.0, 0.8333, 0.2086], ["C", 0.0, 0.3333, 0.2086], ["H", 0.1667, 0.6667, 0.2294], ["H", 0.3333, 0.0, 0.2294], ["H", 0.1667, 0.1667, 0.2294], ["H", 0.3333, 0.5, 0.2294], ["H", 0.5, 0.8333, 0.2294], ["H", 0.5, 0.3333, 0.2294], ["H", 0.6667, 0.6667, 0.2294], ["H", 0.8333, 0.0, 0.2294], ["H", 0.6667, 0.1667, 0.2294], ["H", 0.8333, 0.5, 0.2294], ["H", 0.0, 0.8333, 0.2294], ["H", 0.0, 0.3333, 0.2294], ["Ba", 0.9877, 0.7366, 0.8025], ["Al", 0.1164, 0.0795, 0.8153], ["O", 0.6731, 0.3366, 0.567], ["O", 0.6914, 0.6627, 0.8224], ["O", 0.6596, 0.8454, 0.9672], ["O", 0.5752, 0.4959, 0.7395], ["O", 0.3308, 0.092, 0.8828], ["O", 0.6615, 0.8283, 0.5672], ["Ba", 0.1264, 0.0326, 0.7486], ["Ba", 0.9579, 0.5752, 0.6711], ["O", 0.4649, 0.414, 0.7992], ["Al", 0.3586, 0.9913, 0.807], ["O", 0.8777, 0.3849, 0.8837], ["Ba", 0.6273, 0.9854, 0.5975], ["O", 0.8491, 0.2801, 0.7815], ["O", 0.122, 0.5409, 0.8573], ["Al", 0.9973, 0.8509, 0.9549], ["O", 0.0709, 0.2754, 0.889], ["O", 0.1384, 0.6197, 0.7111], ["Ba", 0.346, 0.7585, 0.7643], ["O", 0.4873, 0.4825, 0.9677], ["Ba", 0.874, 0.0566, 0.9306], ["Ba", 0.5845, 0.1887, 0.8703], ["Ba", 0.6104, 0.2923, 0.7763], ["O", 0.9964, 0.8984, 0.9231], ["O", 0.2758, 0.4987, 0.6577], ["O", 0.4949, 0.9863, 0.9685], ["Al", 0.7244, 0.5364, 0.8385], ["O", 0.0354, 0.5255, 0.5654], ["O", 0.821, 0.2602, 0.6817], ["Al", 0.9874, 0.5703, 0.8748], ["O", 0.8504, 0.6875, 0.9673], ["O", 0.1183, 0.7805, 0.7576], ["O", 0.9985, 0.0005, 0.9698], ["O", 0.4788, 0.6964, 0.7238], ["O", 0.7719, 0.761, 0.7305], ["O", 0.0508, 0.9876, 0.6634], ["O", 0.3439, 0.1801, 0.9679], ["Ba", 0.0614, 0.9044, 0.8762], ["Ba", 0.7832, 0.8369, 0.6819], ["Al", 0.9974, 0.3396, 0.8663], ["O", 0.8727, 0.6633, 0.5646], ["O", 0.275, 0.8157, 0.8221], ["Ba", 0.4634, 0.234, 0.5977], ["O", 0.2112, 0.012, 0.7974], ["Al", 0.0518, 0.6984, 0.7281], ["O", 0.0304, 0.1124, 0.7886], ["O", 0.3517, 0.6803, 0.9688], ["O", 0.6517, 0.9589, 0.6594], ["O", 0.9081, 0.2652, 0.8361], ["Al", 0.1679, 0.9666, 0.6867], ["Ba", 0.333, 0.3224, 0.8868], ["O", 0.8347, 0.1649, 0.5679], ["Ba", 0.0535, 0.1315, 0.5971], ["Al", 0.7471, 0.1478, 0.6528], ["O", 0.9709, 0.7307, 0.6287], ["Al", 0.7389, 0.5837, 0.7213], ["O", 0.5711, 0.7094, 0.7772], ["Ba", 0.5617, 0.2588, 0.6801], ["O", 0.1675, 0.3336, 0.5668], ["O", 0.5205, 0.3262, 0.9216], ["Ba", 0.3706, 0.7488, 0.68], ["O", 0.2426, 0.236, 0.8324], ["O", 0.4767, 0.0115, 0.5662], ["Al", 0.2273, 0.6326, 0.828], ["O", 0.784, 0.4477, 0.8157], ["Ba", 0.7413, 0.6929, 0.5955], ["O", 0.9818, 0.9561, 0.5649], ["Ba", 0.3584, 0.4236, 0.7082], ["O", 0.3338, 0.7039, 0.5662], ["O", 0.2979, 0.1318, 0.6997], ["O", 0.8453, 0.1792, 0.9673], ["Ba", 0.1569, 0.8336, 0.5796], ["O", 0.5023, 0.4974, 0.5694], ["Al", 0.4259, 0.2982, 0.8266], ["O", 0.014, 0.5057, 0.9658], ["O", 0.5537, 0.4027, 0.8516], ["O", 0.3731, 0.6082, 0.8181], ["O", 0.0684, 0.6757, 0.9018], ["O", 0.2171, 0.8709, 0.6641], ["Ba", 0.8231, 0.4897, 0.932], ["O", 0.47, 0.1593, 0.823], ["Al", 0.5281, 0.6025, 0.8059], ["Ba", 0.8689, 0.3829, 0.5977], ["O", 0.8847, 0.6279, 0.8573], ["O", 0.8717, 0.5448, 0.7303], ["O", 0.7052, 0.5488, 0.6875], ["Ba", 0.933, 0.3325, 0.7328], ["O", 0.6375, 0.2102, 0.6371], ["Ba", 0.7866, 0.0021, 0.809], ["O", 0.2902, 0.1299, 0.5647], ["O", 0.9726, 0.9455, 0.8321], ["O", 0.1421, 0.2937, 0.734], ["O", 0.1505, 0.8443, 0.9675], ["O", 0.4572, 0.8321, 0.9224], ["Ba", 0.3337, 0.9979, 0.9289], ["O", 0.6499, 0.3385, 0.9688], ["O", 0.4675, 0.0067, 0.78], ["O", 0.8957, 0.1943, 0.6314], ["O", 0.0452, 0.8312, 0.7077], ["Al", 0.5975, 0.678, 0.745], ["Ba", 0.3146, 0.5308, 0.5957], ["Al", 0.9051, 0.3797, 0.8107], ["O", 0.2125, 0.0201, 0.6161], ["Al", 0.4961, 0.3351, 0.9544], ["O", 0.0846, 0.5302, 0.805], ["Ba", 0.2068, 0.5795, 0.9263], ["Al", 0.5017, 0.8368, 0.9545], ["Ba", 0.0742, 0.2569, 0.6677], ["Ba", 0.1943, 0.3722, 0.7857], ["Al", 0.1106, 0.8989, 0.6399]]}, "definitions": "The barrier for holes is the channel's valence edge less the insulator's, and that for electrons is the insulator's conduction edge less the channel's. By our own rule, the glass's valence edge passes over one filled level for every 20 anions, which in oxides usually puts it 0.2 to 0.7 eV under the highest, and with nitrogen can put it further. Its conduction edge passes over up to as many empty levels that are spread over fewer than ten atoms.", "run_times": ["r²SCAN and HSE06 on the channel's crystal (8 atoms): 8 s on 16 vCPUs (Intel Xeon).", "melt, quench and vibrations of the glass with PET-MAD, 6 runs (99 atoms): 1,309 to 2,111 s each on 4 vCPUs (AMD EPYC).", "r²SCAN relaxation of the glass in the DFT code, 6 runs (99 atoms): 98 to 584 s each on 16 vCPUs (AMD EPYC).", "levels of the glass in the DFT code, once with HSE06 and twice with dielectric-dependent PBE0, 6 runs (99 atoms): 202 to 371 s each on 16 vCPUs (AMD EPYC).", "melt and quench of the insulator on the channel with PET-MAD, 10 runs (279 atoms): 486 to 1,387 s each on 16 vCPUs (AMD EPYC, Intel Xeon).", "r²SCAN relaxation of the stack in the DFT code, 10 runs (375 atoms): 350 to 1,085 s each on 16 vCPUs (Intel Xeon)."]}